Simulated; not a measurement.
{"formula": "LiTaO3", "space_group": "P4mm", "property": "effective masses", "method": {"name": "r²SCAN without spin–orbit coupling or phonons, as the bare bands' conductivity masses, averaged over each edge's carriers at 300 K", "program": "The DFT code and BoltzTraP2 26.3.1", "known_error": "In our tests against HSE06 with spin–orbit coupling, r²SCAN's mean masses were 8% off for the electrons of 12 semiconductors and 13% off for the holes of nine, which were mostly too light."}, "notes": ["A carrier's mass is the harmonic mean over directions.", "The distance to the next band is the least at one k-point, among the states within 0.1 eV of the edge.", "The remaining notes are on the crystal's structure and ground state.", "The gap in r²SCAN is typically 20 to 30% too narrow, by our tests."], "values": {"electron_mass_mₑ": 0.51, "electron_masses_by_direction_mₑ": {"in the ab plane": 0.34, "along c": 26}, "electron_density_of_states_mass_mₑ": 1.3, "effective_density_of_conduction_states_at_300_K_per_cm3": 3.6e+19, "conduction_bottom_at": "Γ", "distance_to_the_next_conduction_band_eV": 1.41, "hole_mass_mₑ": 1.7, "hole_masses_by_direction_mₑ": {"in the ab plane": 2.4, "along c": 1.1}, "hole_density_of_states_mass_mₑ": 8.3, "effective_density_of_valence_states_at_300_K_per_cm3": 6e+20, "valence_top_at": "R", "distance_to_the_next_valence_band_eV": 0.0}, "structure": {"cell": {"a": 3.916, "c": 4.022}, "sites": [["Li", "1a", 0, 0, 0], ["Ta", "1b", 0.5, 0.5, 0.2644], ["O", "1b", 0.5, 0.5, 0.7168], ["O", "2c", 0.5, 0, 0.1911]], "relaxed_in": "r²SCAN", "starting_structure": "a calculated one from the Open Quantum Materials Database"}, "ground_state": {"method": "r²SCAN", "program": "dft", "energy_above_hull_meV_per_atom": 93, "magnetic_order": "none"}, "notes_on_the_results": {"notes": ["The remaining notes are on the crystal's structure and ground state.", "The crystal lies 93 meV per atom above another structure of this formula, a measured one (COD 2101846) in space group R3c."]}, "run_times": {"this_property": ["r²SCAN single point with band energies, 7 runs (5 atoms, 128 k-points): from 5 s (bands at 2 k-points) to 12 s (bands at 320 k-points) on 4 vCPUs (AMD EPYC), summing to 58 s.", "BoltzTraP2, band interpolation and Boltzmann transport (5 atoms, 4 bands, 640 irreducible k-points): 43 s on 4 vCPUs (Intel Xeon).", "Together these used 6.7 vCPU-minutes."]}}